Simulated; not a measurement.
{"formula": "Ag2ZnSnTeS3", "space_group": "Cm", "property": "Raman spectrum", "method": {"name": "harmonic modes at Γ, from force constants by displacements in r²SCAN+rVV10, and Born charges and Raman tensors by perturbation theory in r²SCAN, with Placzek's formula for a powder's areas at 532 nm and 300 K, off resonance", "program": "The DFT code, with our own scripts for the modes, their symmetries and their areas", "known_error": "In our tests on 40 insulators, half of 110 measured Raman lines were met within 1.4%, and nine in ten within 7%."}, "notes": ["Strongest means of largest area. Widths aren't calculated, and a narrow line may stand taller.", "Only a few kinds of bond are examined in naming a mode's motion, so it may also stretch others.", "Stability away from Γ wasn't calculated.", "The values leave out spin–orbit coupling.", "The remaining notes are on the crystal's structure and ground state.", "r²SCAN+rVV10 puts Cu's and Ag's filled d levels too high, so such a compound's gap is typically 0.6 to 1.1 eV too narrow, and can close."], "caution": "Some of these results are doubtful; see the notes after them.", "structure": {"cell": {"a": 8.11, "b": 7.781, "c": 7.404, "beta": 123.28}, "sites": [["Ag", "4b", 0, 0.2048, 0], ["Zn", "2a", 0.4929, 0, 0.458], ["Sn", "2a", 0.9841, 0, 0.4739], ["Te", "2a", 0.3864, 0, 0.7382], ["S", "2a", 0.8362, 0, 0.6823], ["S", "4b", 0.372, 0.2468, 0.2395]], "relaxed_in": "r²SCAN+rVV10", "starting_structure": "a calculated one from the Open Quantum Materials Database"}, "values": {"lines_allowed_by_symmetry": 21, "strongest_line_cm-1": null, "strongest_line_percent_of_area": null, "strongest_line_efficiency_1e-9_per_cm_per_sr": null, "total_efficiency_1e-9_per_cm_per_sr": null, "lines": [{"frequency_cm-1": 38, "symmetry": "A″", "area_percent_of_strongest": null, "kinetic_energy_and_motion": "Ag 38%, Sn 24%, Zn 20%"}, {"frequency_cm-1": 42, "symmetry": "A′", "area_percent_of_strongest": null, "kinetic_energy_and_motion": "Ag 54%, Te 18%"}, {"frequency_cm-1": 49, "symmetry": "A″", "area_percent_of_strongest": null, "kinetic_energy_and_motion": "Ag 86%"}, {"frequency_cm-1": 55, "symmetry": "A′", "area_percent_of_strongest": null, "kinetic_energy_and_motion": "Ag 77%"}, {"frequency_cm-1": 64, "symmetry": "A″", "area_percent_of_strongest": null, "kinetic_energy_and_motion": "Ag 83%"}, {"frequency_cm-1": 80, "symmetry": "A′", "area_percent_of_strongest": null, "kinetic_energy_and_motion": "Sn 38%, Zn 38%"}, {"frequency_cm-1": 108, "symmetry": "A′", "area_percent_of_strongest": null, "kinetic_energy_and_motion": "Ag 50%, Te 33%"}, {"frequency_cm-1": 120, "symmetry": "A″", "area_percent_of_strongest": null, "kinetic_energy_and_motion": "Te 63%, Ag 28%"}, {"frequency_cm-1": 145, "symmetry": "A″", "area_percent_of_strongest": null, "kinetic_energy_and_motion": "Zn 46%, Sn 28%, Ag 16%"}, {"frequency_cm-1": 149, "symmetry": "A′", "area_percent_of_strongest": null, "kinetic_energy_and_motion": "Zn 40%, Ag 30%, Sn 18%"}, {"frequency_cm-1": 161, "symmetry": "A′", "area_percent_of_strongest": null, "kinetic_energy_and_motion": "Zn 43%, Te 42%"}, {"frequency_cm-1": 188, "symmetry": "A′", "area_percent_of_strongest": null, "kinetic_energy_and_motion": "Sn 46%, Te 41%"}, {"frequency_cm-1": 197, "symmetry": "A″", "area_percent_of_strongest": null, "kinetic_energy_and_motion": "S 87%"}, {"frequency_cm-1": 210, "symmetry": "A′", "area_percent_of_strongest": null, "kinetic_energy_and_motion": "S 84%"}, {"frequency_cm-1": 261, "symmetry": "A″", "area_percent_of_strongest": null, "kinetic_energy_and_motion": "S 89%"}, {"frequency_cm-1": 267, "symmetry": "A″", "area_percent_of_strongest": null, "kinetic_energy_and_motion": "S 82%, Zn 16%; stretches Zn–S"}, {"frequency_cm-1": 282, "symmetry": "A′", "area_percent_of_strongest": null, "kinetic_energy_and_motion": "S 88%; stretches Zn–S"}, {"frequency_cm-1": 297, "symmetry": "A′", "area_percent_of_strongest": null, "kinetic_energy_and_motion": "S 81%, Zn 16%; stretches Zn–S"}, {"frequency_cm-1": 308, "symmetry": "A″", "area_percent_of_strongest": null, "kinetic_energy_and_motion": "S 81%, Sn 18%; stretches Sn–S"}, {"frequency_cm-1": 318, "symmetry": "A′", "area_percent_of_strongest": null, "kinetic_energy_and_motion": "S 93%; stretches Sn–S"}, {"frequency_cm-1": 335, "symmetry": "A′", "area_percent_of_strongest": null, "kinetic_energy_and_motion": "S 82%, Sn 17%; stretches Sn–S"}], "optical_modes_by_where_symmetry_allows_them": {"Raman and infrared": "12A′ + 9A″"}, "mean_electronic_permittivity": 8.03}, "ground_state": {"method": "r²SCAN+rVV10", "program": "dft", "energy_above_hull_meV_per_atom": 80, "magnetic_order": "none"}, "notes_on_the_results": {"notes": ["In r²SCAN+rVV10 the least direct gap is only 0.33 eV, under our limit of 0.7 eV, below which a response of third order depends strongly on the gap, and may not be converged. So the lines' areas are unsettled, and nothing that rests on them counts as a value.", "Its lines under 50 cm⁻¹ aren't counted among the strongest, in the shares or in the efficiencies. They lie close to the laser's own line, and their areas go nearly as the inverse square of an unsure frequency. As calculated, and in percent of the strongest line above 50 cm⁻¹, those areas are 3 at 38, 1 at 42 and 9 at 49 cm⁻¹.", "By the unsettled areas, the line of largest area above 50 cm⁻¹, at 318 cm⁻¹ and of symmetry A′, has an efficiency of 15153 × 10⁻⁹ per cm and steradian, and 29% of the area of all the transverse lines above 50 cm⁻¹. Together, they have 52321 × 10⁻⁹ per cm and steradian.", "The line at 188 cm⁻¹ is 88% as strong as the strongest, so a small error could make them change places.", "In the vibration at 318 cm⁻¹, with the largest move of an atom taken as 0.1 Å, the first-order changes of length include +0.03 to +0.04 Å for Zn–S (2.33 to 2.35 Å long), −0.11 to −0.07 Å for Sn–S (2.42 to 2.45 Å long, and changing most at 2.45), +0.02 to +0.04 Å for Ag–S (2.53 to 2.55 Å long) and +0.02 Å for Sn–Te (2.73 Å long).", "For the three strongest lines above 50 cm⁻¹ by the unsettled areas, the sites with at least 15% of the kinetic energy are: S2 (76%) and S1 (17%) in the A′ line at 318 cm⁻¹; Sn (46%) and Te (41%) in the A′ line at 188 cm⁻¹; S1 (79%) and Zn (16%) in the A′ line at 297 cm⁻¹. An element's sites are numbered in the structure's order.", "With a least direct gap of only 0.33 eV in r²SCAN+rVV10, the Raman strengths are rough, and in our test a gap of 1.2 eV gave ZnO the wrong strongest line. They grow fast as a gap narrows, so any error in the gap shows in them, and a laser of 2.33 eV that is near the real gap, or above it, gives other strengths, by resonance.", "Polar modes are given at their transverse frequencies, with only the Raman area that is scattered within about 15 cm⁻¹ of those. Their longitudinal and oblique waves scatter at other frequencies, up to 351 cm⁻¹, and are left out of the lines, the total and the shares."]}, "run_times": {"this_property": ["r²SCAN+rVV10 finite-difference Γ-point phonons with their ground state (8 atoms, 180 k-points): 2.6 min on 16 vCPUs (AMD EPYC).", "r²SCAN DFPT permittivity and Born charges with their ground state (8 atoms, 180 k-points, further k-points of its own for the field's response): 1.8 min on 16 vCPUs (AMD EPYC).", "r²SCAN DFPT Raman tensors and χ⁽²⁾ with their ground state (8 atoms, 48 k-points, 384-point k-mesh for the density and further k-points of its own for the field's response): 16 min on 16 vCPUs (AMD EPYC).", "Together these used 5.5 vCPU-hours."]}}